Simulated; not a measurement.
{"formula": "TiRh6Ir", "space_group": "Fm-3m", "property": "plasma frequency and Fermi velocity", "method": {"name": "r²SCAN", "program": "The DFT code and BoltzTraP2 26.3.1", "known_error": "In our tests on 28 metals, its plasma frequencies missed the measured ones by 13% in the median and were mostly too high, most of all in the magnets Fe and FeSn, at 1.7 and 2.6 times the measured."}, "notes": ["BoltzTraP2 interpolated the bands from 1059 irreducible k-points. The sums over the Fermi surface are at 300 K, without spin–orbit coupling. The plasma frequency is Drude's, unscreened. All electrons are taken to have one mean free path λ, which isn't calculated. Correlations that make electrons heavier are left out."], "structure": {"cell": {"a": 7.627}, "sites": [["Ti", "4a", 0, 0, 0], ["Rh", "24d", 0, 0.25, 0.25], ["Ir", "4b", 0.5, 0.5, 0.5]], "relaxed_in": "r²SCAN", "starting_structure": "a calculated one from the Open Quantum Materials Database"}, "values": {"plasma_frequency_eV": 7.27, "rms_fermi_velocity_1e5_m_per_s": 5.91, "resistivity_times_mean_free_path_1e-16_ohm_m2": 5.84}, "ground_state": {"method": "r²SCAN", "program": "dft", "energy_above_hull_meV_per_atom": 0, "magnetic_order": "none"}, "notes_on_the_results": {"notes": ["On their own k-mesh, these sums have 0.80 states per eV and atom at the Fermi level."]}, "run_times": {"this_property": ["r²SCAN single point with band energies, 3 runs (8 atoms, 432 k-points): from 10 s (bands at 35 k-points) to 14 s (bands at 165 k-points) on 4 vCPUs (AMD EPYC), summing to 37 s.", "r²SCAN single point with band energies, 6 runs (8 atoms, 432 k-points): from 9 s (bands at 320 k-points) to 22 s (bands at 1,059 k-points) on 16 vCPUs (AMD EPYC), summing to 76 s.", "BoltzTraP2, band interpolation and Boltzmann transport, 5 runs (8 atoms, 14 bands): from 13 s (72 irreducible k-points) to 25 s (1,059 irreducible k-points) on 4 vCPUs (AMD EPYC), summing to 90 s.", "Together these used 29 vCPU-minutes."]}}